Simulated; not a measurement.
{"about": "The threshold displacement energy is the least kinetic energy that one atom of a crystal has to be given for a defect to be left behind. It decides which ions and electrons damage the crystal in plasma etching, ion implantation and electron microscopy, and it depends strongly on the direction of the kick.", "case": "Al, bonded to 4 N, in AlN (wurtzite structure), kicked in one direction (random direction 1, along [0.78 0.11 −0.89 −1], 52° from pointing at a bonded neighbour)", "series": ["Displacing Al, bonded to 4 N, in AlN (wurtzite structure), as the kick's direction (indexed in hexagonal axes) changes", "Displacing an atom A, bonded to 4 X, in crystals AX of the wurtzite structure, with the kick's direction fixed (random direction 1, along [0.78 0.11 −0.89 −1], 52° from pointing at a bonded neighbour), as the crystal changes"], "method": "Born–Oppenheimer molecular dynamics in r²SCAN, in VASP (plane waves to 400 eV, the PAW files Al_GW, N_GW_new, the Γ point alone, no spin, and Gaussian smearing of 0.1 eV), in a cell of 192 atoms at the lattice constants of r²SCAN. One atom of the relaxed crystal is given the kick, and our own velocity Verlet integrator moves the atoms on VASP's forces. Friction on the half of the atoms that lie farthest from the kick stands in for the rest of the crystal. A trajectory ends once every atom is back on a site of its own element, though not necessarily its first one, or once the damage has stopped changing. What is left is then relaxed, and counts as damage if an atom is still out of place and the cell lies over 0.5 eV above the perfect one. The kick is raised in strides of 20%, or more while no atom gets far, and the first stride that leaves damage is halved. Where an atom first went over 1.8 bonds and came back, at under two thirds of the threshold, the kicks 9.5% on either side are tried too.", "limits": "The nuclei are classical and start at rest, with no thermal or zero-point motion, which would blur the threshold. The electrons stay in their lowest state without spin, so excited states and doping play no part. The cell as a whole is neutral, though a vacancy and an interstitial in it can take opposite charges. Damage counts as lasting if it's still there at the end, however small the barrier to its healing, so much of it may not survive at room temperature. A stronger kick doesn't always leave more damage, and a narrow window of damage can be missed between the kicks that were tried, or below them.", "tests_of_the_method": "The cell's size, the friction and the rules for ending a trajectory were tested without DFT, on 180 thresholds in eight classical models of Si, diamond, SiC, GaN, CdTe, quartz and MgO, against longer runs in cells of about 4,000 atoms with no friction, and with the damage relaxed in both. Of the thresholds for any damage, 60% were the same and 86% within 20%, but 8% differed by over a factor of 1.5, and those for a vacancy and an interstitial did about as well. In the same models a search in steps of 9.5% found a lower window of damage in a tenth of the cases, a median 30% lower. The PAW files' errors at short range are from two free atoms' energy in r²SCAN, in VASP at 400 eV, less that with all electrons, in PySCF. Of 24 relaxed vacancy–interstitial pairs that were drawn at random (in Al2O3, AlN, GaAs, Ge, MgO, Si3N4, SiC, SiGe, SiO2), and run for 0.5 ps at about 250 K, 24 lasted. ", "lab_check": "In tetrahedral semiconductors this method passed its check against measurements. It sets r²SCAN's least threshold for a vacancy and an interstitial, over 10 to 16 directions, against one study's least threshold for each atom, as measured by irradiation with electrons: Si in Si, 10.4 against 12.9 eV (−19%, Loferski and Rappaport, Phys. Rev. 111, 432 (1958)); Ge in Ge, 9.52 against 14.5 eV (−34%, Loferski and Rappaport, Phys. Rev. 111, 432 (1958)); C in diamond, 31.1 against 35 eV (−11%, Phys. Rev. B 14, 3690 (1976)); C in SiC (3C), 18 against 21 eV (−14%, Limoge, C. R. Physique 9, 370 (2008)); As in GaAs, 10.4 against 10 eV (+4%, Barry et al., IEEE Trans. Nucl. Sci. 37, 1726 (1990)); P in InP, 10.4 against 8 eV (+30%, Massarani and Bourgoin, Phys. Rev. B 34, 2470 (1986)); Ga in GaN, 23.7 against 19 eV (+25%, IEEE Trans. Nucl. Sci. (2002)). The median error is 19%, against a pass mark of 25%. Of the 13 pairs whose measured values differ by a factor of 1.5 or more, 11 are in the right order, against a mark of 80%, and the error in their log ratios is 32% of those ratios' size, against a mark of 50%. Our rule for an empty site was changed after InP's first results had been seen. That is 7 of the 14 atoms that were planned, and the rest were left out for their cost and their little use in chips. Indium in InP wasn't among them, as its two measurements disagree (3 to 4 eV, and 6.7), but our 10.4 eV is at least 55% over both, and with 6.7 the pairs' order would just miss its mark. Our damage may be among any element and has to last only a picosecond or less, whereas a measurement is put down to one element, and sees only defects that last far longer.", "crystal_in_r²SCAN": {"name": "AlN (wurtzite structure)", "axes_in_which_directions_are_indexed_Å": {"a": [3.103, 0.0, 0.0], "b": [-1.552, 2.687, 0.0], "c": [0.0, 0.0, 4.976]}, "volume_per_atom_Å³": 10.37, "masses_Da": {"Al": 26.98, "N": 14.01}, "shortest_distance_between_the_supercell's_images_Å": 13.6, "the_struck_atom's_bonds_Å": {"N": [1.89, 1.89, 1.89, 1.9]}, "the_struck_atom's_Bader_charge": 2.4, "mean_Bader_charges": {"Al": 2.4, "N": -2.4}}, "direction": {"name": "random direction 1, along [0.78 0.11 −0.89 −1], 52° from pointing at a bonded neighbour", "unit_vector": [0.542, 0.4, -0.739], "atoms_near_its_line": [{"element": "N", "ahead_Å": 0.92, "aside_Å": 1.65}, {"element": "N", "ahead_Å": 1.15, "aside_Å": 1.49}, {"element": "Al", "ahead_Å": 2.55, "aside_Å": 1.69}, {"element": "N", "ahead_Å": 3.96, "aside_Å": 1.85}, {"element": "N", "ahead_Å": 4.19, "aside_Å": 1.24}, {"element": "Al", "ahead_Å": 4.24, "aside_Å": 1.04}]}, "threshold_displacement_energy_in_r²SCAN": {"for_any_lasting_damage": {"eV": 41.0, "between_eV": [39.1, 42.8]}, "for_a_vacancy_and_an_interstitial": {"eV": 41.0, "between_eV": [39.1, 42.8]}, "about": "Each is the middle of the two kicks that it lies between. The second needs an empty site: one that is left over when as many sites as possible are each given an atom of their own, within 0.8 of their shortest bond, or 0.65 for an atom of another element that has a nearer site. The second is usually sought up to three times the first, or 153 eV. The first also counts switched bonds and swapped atoms, if they cost over 0.5 eV. Either counts damage among any of the crystal's elements, and not only the struck one."}, "kicks_tried_in_r²SCAN": [{"kick_eV": 11.9, "outcome": "no damage: the crystal healed", "farthest_move_of_the_struck_atom_Å": 1.69, "most_kinetic_energy_of_another_atom_eV": 1.2, "fs": 108, "steps": 40, "drift_in_energy_as_percent_of_the_kick": 1.3}, {"kick_eV": 14.3, "outcome": "no damage: the crystal healed", "farthest_move_of_the_struck_atom_Å": 2.06, "most_kinetic_energy_of_another_atom_eV": 1.9, "fs": 143, "steps": 56, "drift_in_energy_as_percent_of_the_kick": 1.4}, {"kick_eV": 17.2, "outcome": "no damage: the crystal healed", "farthest_move_of_the_struck_atom_Å": 2.47, "most_kinetic_energy_of_another_atom_eV": 1.6, "fs": 150, "steps": 62, "drift_in_energy_as_percent_of_the_kick": 1.6}, {"kick_eV": 20.6, "outcome": "no damage: the crystal healed", "farthest_move_of_the_struck_atom_Å": 2.78, "most_kinetic_energy_of_another_atom_eV": 1.7, "fs": 155, "steps": 67, "drift_in_energy_as_percent_of_the_kick": 1.4}, {"kick_eV": 24.8, "outcome": "no damage: the crystal healed", "farthest_move_of_the_struck_atom_Å": 3.02, "most_kinetic_energy_of_another_atom_eV": 2.1, "fs": 151, "steps": 75, "drift_in_energy_as_percent_of_the_kick": 1.0}, {"kick_eV": 29.7, "outcome": "no damage: the crystal healed", "farthest_move_of_the_struck_atom_Å": 3.22, "most_kinetic_energy_of_another_atom_eV": 3.0, "fs": 149, "steps": 83, "drift_in_energy_as_percent_of_the_kick": 0.7}, {"kick_eV": 35.7, "outcome": "no damage: the crystal healed", "farthest_move_of_the_struck_atom_Å": 3.43, "most_kinetic_energy_of_another_atom_eV": 4.8, "fs": 147, "steps": 93, "drift_in_energy_as_percent_of_the_kick": 0.2}, {"kick_eV": 39.1, "outcome": "no damage: the crystal healed", "farthest_move_of_the_struck_atom_Å": 3.72, "most_kinetic_energy_of_another_atom_eV": 5.8, "fs": 212, "steps": 109, "drift_in_energy_as_percent_of_the_kick": 0.2}, {"kick_eV": 42.8, "outcome": "damage (empty sites: 1 Al; atoms between sites or sharing one: 1 Al)", "farthest_move_of_the_struck_atom_Å": 4.72, "most_kinetic_energy_of_another_atom_eV": 6.7, "stored_energy_eV": 11.44, "fs": 384, "steps": 160, "drift_in_energy_as_percent_of_the_kick": 0.1}], "course_of_the_weakest_damaging_kick_in_r²SCAN": {"kick_eV": 42.8, "columns": ["fs", "the struck atom's distance from its site, Å", "its kinetic energy, eV", "the cell's potential energy, eV"], "rows": [[3.22, 0.56, 39.91, 2.87], [5.17, 0.88, 36.72, 5.79], [7.2, 1.2, 33.81, 8.09], [10.77, 1.74, 29.22, 11.37], [16.22, 2.48, 23.1, 14.14], [24.41, 3.35, 7.7, 24.38], [36.34, 3.7, 2.49, 23.12], [55.46, 3.94, 0.57, 30.14], [81.83, 4.25, 0.15, 29.4], [121.96, 4.55, 0.01, 27.44], [181.99, 4.18, 0.23, 22.75], [270.5, 4.42, 0.29, 20.91]], "highest_potential_energy": {"eV": 32.76, "as_percent_of_the_kick": 77, "fs": 48.4, "the_struck_atom's_distance_from_its_site_Å": 3.81}, "most_kinetic_energy_of_another_atom": {"element": "N", "eV": 6.68, "fs": 35.2}, "closest_approaches_Å": {"Al–Al": 1.59, "Al–N": 1.42, "N–N": 2.22}, "error_of_the_PAW_files_for_two_free_atoms_that_close_as_percent_of_the_kick": {"Al–Al": 0.0, "Al–N": 0.1}}, "what_it_leaves_in_r²SCAN": {"kick_eV": 42.8, "the_struck_atom_ends": "between sites, 4.4 Å from its start", "empty_sites": [{"element": "Al", "from_the_struck_atom's_site_Å": 0.0}], "atoms_out_of_place": 1, "those_atoms": [{"atom": "the struck Al (number 0)", "moved_Å": 4.36, "nearest_site": "N", "from_that_site_Å": 1.99, "from_the_nearest_empty_site_or_its_periodic_image_Å": 4.36, "neighbours_Å": [["N", 1.87], ["N", 1.88], ["N", 1.88], ["N", 2.29], ["N", 2.31], ["Al", 2.33], ["Al", 2.34], ["N", 2.34]]}], "atoms_that_took_a_like_atom's_site": 0, "stored_energy_eV": 11.44, "stored_as_percent_of_the_kick": 27}, "energies_by_method": {"about": "Single points in VASP, without spin, on the r²SCAN structures from the kick of 42.8 eV, each less the perfect cell's energy in the same method. They show how far the methods agree on the energies behind the threshold, and aren't thresholds themselves.", "potential_energy_of_its_highest_frame": {"r²SCAN": {"eV": 32.76}, "PBEsol": {"eV": 30.52, "percent_over_r²SCAN": -6.8}, "RPBE": {"eV": 31.24, "percent_over_r²SCAN": -4.6}, "HSE06": {"eV": 32.72, "percent_over_r²SCAN": -0.1}, "with_other_settings": {"r²SCAN on four k-points": {"eV": 32.74, "percent_over_r²SCAN": -0.1}}, "the_methods_agree_on_its_sign": true}, "energy_stored_in_the_relaxed_damage": {"r²SCAN": {"eV": 11.44}, "PBEsol": {"eV": 10.88, "percent_over_r²SCAN": -4.9}, "RPBE": {"eV": 11.13, "percent_over_r²SCAN": -2.7}, "HSE06": {"eV": 11.34, "percent_over_r²SCAN": -1.0}, "with_other_settings": {"r²SCAN on four k-points": {"eV": 11.44, "percent_over_r²SCAN": 0.0}}, "the_methods_agree_on_its_sign": true}, "spin": "In r²SCAN, a start from parallel moments on the atoms around the damage finds no lower state with spin."}, "projectiles_from_r²SCAN's_threshold_for_any_damage": {"about": "The least energy with which each could hand a free atom of this element 41.0 eV, in one head-on collision. These aren't a real ion's thresholds: it loses energy on its way in and pushes on several atoms at once, but in a compound can hand on more by way of another element's atom.", "ions_eV": {"H": 295.0, "He": 91.1, "B": 50.2, "F": 42.3, "Ar": 42.6, "As": 52.7, "Xe": 72.5}, "electron_keV": 370.0}, "structures": {"about": "Lengths are in Å, positions are Cartesian, and atoms are counted from 0.", "primitive_cell": {"symbols": ["Al", "Al", "N", "N"], "cell": [[3.1032, 0.0, 0.0], [-1.5516, 2.6875, 0.0], [0.0, 0.0, 4.9755]], "positions": [[0.0, 1.7916, 4.9638], [1.5516, 0.8958, 2.4761], [0.0, 1.7916, 1.8864], [1.5516, 0.8958, 4.3742]]}, "struck_atom_of_the_primitive_cell": 0, "supercell_in_primitive_vectors": [[3, 3, -2], [-3, -3, -2], [1, 5, 0]], "struck_atom_of_the_supercell": {"number": 0, "starts_at": [-3.103, -3.583, -4.987]}, "supercell_after_the_kick_of_42.8_eV": {"symbols": ["Al", "Al", "N", "N", "Al", "Al", "N", "N", "Al", "Al", "N", "N", "Al", "Al", "N", "N", "Al", "Al", "N", "N", "Al", "Al", "N", "N", "Al", "Al", "N", "N", "Al", "Al", "N", "N", "Al", "Al", "N", "N", "Al", "Al", "N", "N", "Al", "Al", "N", "N", "Al", "Al", "N", "N", "Al", "Al", "N", "N", "Al", "Al", "N", "N", "Al", "Al", "N", "N", "Al", "Al", "N", "N", "Al", "Al", "N", "N", "Al", "Al", "N", "N", "Al", "Al", "N", "N", "Al", "Al", "N", "N", "Al", "Al", "N", "N", "Al", "Al", "N", "N", "Al", "Al", "N", "N", "Al", "Al", "N", "N", "Al", "Al", "N", "N", "Al", "Al", "N", "N", "Al", "Al", "N", "N", "Al", "Al", "N", "N", "Al", "Al", "N", "N", "Al", "Al", "N", "N", "Al", "Al", "N", "N", "Al", "Al", "N", "N", "Al", "Al", "N", "N", "Al", "Al", "N", "N", "Al", "Al", "N", "N", "Al", "Al", "N", "N", "Al", "Al", "N", "N", "Al", "Al", "N", "N", "Al", "Al", "N", "N", "Al", "Al", "N", "N", "Al", "Al", "N", "N", "Al", "Al", "N", "N", "Al", "Al", "N", "N", "Al", "Al", "N", "N", "Al", "Al", "N", "N", "Al", "Al", "N", "N", "Al", "Al", "N", "N", "Al", "Al", "N", "N"], "cell": [[4.6548, 8.0624, -9.9511], [-4.6548, -8.0624, -9.9511], [-4.6548, 13.4373, 0.0]], "positions": [[-1.57, -2.7, -8.97], [-1.59, -4.61, -7.3], [-3.03, -3.54, -8.17], [-1.37, -4.59, -5.57], [-4.65, -0.9, -4.96], [-3.24, -1.76, -7.31], [-4.69, -0.89, -8.09], [-3.11, -1.59, -5.58], [-6.21, 1.8, -5.0], [-4.67, 0.89, -7.46], [-6.2, 1.79, -8.06], [-4.68, 0.92, -5.57], [-7.76, 4.49, -4.98], [-6.21, 3.58, -7.47], [-7.76, 4.47, -8.06], [-6.22, 3.59, -5.58], [-1.55, -0.7, -10.18], [0.0, -1.79, -12.49], [-1.56, -0.89, -13.01], [-0.06, -1.83, -10.53], [-1.58, -0.92, -4.95], [0.1, -1.73, -7.37], [-1.54, -1.0, -8.18], [0.02, -1.78, -5.54], [-1.55, -0.89, 0.01], [-0.01, -1.8, -2.48], [-1.53, -0.89, -3.07], [0.01, -1.79, -0.58], [-3.13, 1.84, -9.98], [-1.55, 0.96, -12.53], [-3.12, 1.81, -13.06], [-1.56, 1.01, -10.62], [-3.1, 1.76, -5.0], [-1.56, 0.88, -7.48], [-3.1, 1.76, -8.08], [-1.52, 0.89, -5.6], [-3.09, 1.78, -0.01], [-1.55, 0.88, -2.5], [-3.09, 1.78, -3.1], [-1.56, 0.89, -0.61], [-4.65, 4.46, -4.99], [-3.11, 3.57, -7.47], [-4.66, 4.47, -8.07], [-3.11, 3.56, -5.59], [-4.66, 4.47, -0.01], [-3.12, 3.57, -2.52], [-4.66, 4.47, -3.09], [-3.13, 3.57, -0.62], [-6.2, 7.17, -4.95], [-4.66, 6.25, -7.44], [-6.22, 7.14, -8.07], [-4.64, 6.23, -5.56], [0.02, 1.83, -9.96], [1.55, 0.91, -12.45], [0.02, 1.8, -13.05], [1.54, 0.88, -10.54], [0.0, 1.78, -5.01], [1.57, 0.91, -7.47], [-0.01, 1.76, -8.07], [1.56, 0.89, -5.57], [-0.02, 1.75, -0.02], [1.55, 0.9, -2.51], [0.0, 1.77, -3.12], [1.56, 0.91, -0.61], [0.02, 1.85, 4.94], [1.54, 0.88, 2.49], [0.02, 1.79, 1.85], [1.56, 0.88, 4.38], [-1.56, 4.47, -9.95], [0.02, 3.6, -12.46], [-1.56, 4.48, -13.04], [-0.05, 3.57, -10.52], [-1.57, 4.48, -5.02], [0.01, 3.59, -7.52], [-1.57, 4.48, -8.05], [0.0, 3.58, -5.59], [-1.61, 4.48, -0.03], [-0.06, 3.55, -2.58], [-1.58, 4.48, -3.12], [-0.12, 3.51, -0.69], [-3.08, 7.12, -9.96], [-1.53, 6.25, -12.45], [-3.1, 7.14, -13.05], [-1.54, 6.26, -10.54], [-3.12, 7.18, -4.99], [-1.56, 6.28, -7.47], [-3.13, 7.18, -8.07], [-1.56, 6.28, -5.58], [-3.1, 7.16, -0.02], [-1.56, 6.27, -2.53], [-3.1, 7.17, -3.09], [-1.54, 6.26, -0.63], [-4.48, 9.76, -10.17], [-3.05, 8.92, -12.52], [-4.64, 9.84, -13.01], [-2.99, 8.89, -10.62], [-4.67, 9.84, -4.95], [-3.12, 8.96, -7.46], [-4.74, 9.91, -8.17], [-3.08, 8.98, -5.59], [-4.64, 9.85, 0.01], [-3.1, 8.96, -2.49], [-4.63, 9.86, -3.06], [-3.08, 8.95, -0.59], [1.56, 4.49, -10.18], [3.11, 3.58, -12.45], [1.57, 4.48, -12.61], [3.18, 3.54, -10.51], [1.54, 4.48, -5.01], [3.09, 3.6, -7.51], [1.55, 4.48, -8.12], [3.1, 3.59, -5.58], [1.35, 4.37, -0.21], [3.1, 3.59, -2.53], [1.53, 4.47, -3.07], [3.1, 3.67, -0.56], [0.01, 7.17, -9.95], [1.56, 6.26, -12.45], [-0.01, 7.18, -13.02], [1.56, 6.34, -10.51], [0.0, 7.17, -5.01], [1.55, 6.26, -7.51], [-0.02, 7.18, -8.05], [1.55, 6.26, -5.58], [-0.02, 7.17, -0.01], [1.55, 6.27, -2.54], [0.01, 7.16, -3.09], [1.61, 6.22, -0.57], [-1.5, 9.85, -9.97], [0.01, 8.95, -12.45], [-1.54, 9.86, -13.05], [0.02, 8.97, -10.55], [-1.54, 9.86, -4.98], [0.0, 8.96, -7.47], [-1.57, 9.86, -8.07], [0.01, 8.97, -5.58], [-1.54, 9.85, -0.01], [0.0, 8.97, -2.52], [-1.55, 9.86, -3.09], [0.02, 8.95, -0.61], [-3.1, 12.55, -9.95], [-1.55, 11.65, -12.46], [-3.11, 12.54, -13.02], [-1.58, 11.64, -10.55], [-3.09, 12.55, -4.95], [-1.52, 11.65, -7.46], [-3.08, 12.55, -8.06], [-1.55, 11.66, -5.57], [-3.11, 12.54, -0.01], [-1.55, 11.64, -2.49], [-3.1, 12.54, -3.07], [-1.55, 11.65, -0.59], [3.1, 7.17, -5.0], [4.65, 6.27, -7.46], [3.11, 7.18, -8.04], [4.65, 6.26, -5.55], [1.56, 9.88, -5.01], [3.11, 8.97, -7.45], [1.56, 9.86, -8.06], [3.1, 8.94, -5.55], [0.0, 12.55, -4.98], [1.57, 11.65, -7.46], [0.01, 12.54, -8.07], [1.53, 11.67, -5.58], [-0.01, 12.56, -0.01], [1.55, 11.67, -2.51], [-0.01, 12.55, -3.09], [1.53, 11.67, -0.61], [-1.54, 15.22, -9.96], [0.0, 14.33, -12.45], [-1.54, 15.21, -13.01], [0.01, 14.31, -10.55], [-1.55, 15.24, -5.0], [0.0, 14.33, -7.47], [-1.55, 15.22, -8.06], [-0.01, 14.34, -5.58], [-1.56, 15.22, 0.01], [0.0, 14.34, -2.51], [-1.55, 15.24, -3.08], [-0.01, 14.36, -0.61], [3.15, 12.53, -5.0], [4.63, 11.63, -7.44], [3.11, 12.55, -8.11], [4.51, 11.57, -5.67], [1.56, 15.21, -5.0], [3.08, 14.33, -7.47], [1.55, 15.23, -8.07], [3.1, 14.34, -5.59], [0.0, 17.91, -5.0], [1.55, 17.02, -7.47], [0.01, 17.92, -8.04], [1.55, 17.02, -5.56]]}}, "run_times": ["r²SCAN relaxation of the crystal's own cell in VASP (4 atoms): 152 s on 16 vCPUs (AMD EPYC).", "r²SCAN relaxation in VASP (192 atoms): 299 s on 32 vCPUs (Intel Xeon).", "a leg of a r²SCAN trajectory in VASP, 17 runs (192 atoms): 319 to 3,716 s each on 32 vCPUs (AMD EPYC, Intel Xeon).", "r²SCAN relaxation after a trajectory, in VASP (192 atoms): 550 s on 32 vCPUs (AMD EPYC).", "single points in VASP (r²SCAN, PBEsol, RPBE), 3 runs (192 atoms): 178 to 217 s each on 32 vCPUs (AMD EPYC, Intel Xeon).", "single point in VASP (r²SCAN), 4 runs (192 atoms): 213 to 467 s each on 32 vCPUs (AMD EPYC, Intel Xeon).", "single points in VASP (r²SCAN, HSE06), 3 runs (192 atoms): 705 to 879 s each on 32 vCPUs (AMD EPYC, Intel Xeon).", "r²SCAN single point in VASP, with Bader's charges by critic2 (192 atoms): 220 s on 32 vCPUs (AMD EPYC)."]}